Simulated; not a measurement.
{"formula": "C10H9N3O4", "space_group": "P-1", "property": "Bader charges", "method": {"name": "r²SCAN+rVV10, with Bader's analysis of the density", "program": "our DFT code", "known_error": "In our tests on over 100 crystals, our DFT code's and VASP's mean charges of an element differed by 0.01 e in the median, and by about 0.3 e at most, in perchlorates, where our DFT code's match a calculation with all the electrons."}, "notes": ["Sites are numbered by element in the order of the structure's list, and are given only where an element's atoms differ by 0.05 e or more.", "A Bader charge is not an oxidation state: in a salt it's usually smaller, and in an alloy it also counts how the atoms share the space.", "Our own script averages the atoms' charges, and gives any maximum of the density on a bond between two like atoms of a non-metal or metalloid to those atoms.", "The remaining notes are on the crystal's structure and ground state.", "In a crystal of molecules, the gap in r²SCAN+rVV10 was typically 35 to 45% narrower than by G₀W₀ in our tests."], "structure": {"cell": {"a": 5.871, "b": 7.123, "c": 11.787, "alpha": 103.31, "beta": 101.07, "gamma": 91.06}, "sites": [["C", "2i", 0.0822, 0.338, 0.0921], ["C", "2i", 0.1578, 0.8536, 0.0585], ["C", "2i", 0.1861, 0.3043, 0.9962], ["C", "2i", 0.2742, 0.827, 0.4867], ["C", "2i", 0.2845, 0.3182, 0.4842], ["C", "2i", 0.3018, 0.9129, 0.7093], ["C", "2i", 0.3651, 0.7492, 0.3875], ["C", "2i", 0.3789, 0.241, 0.3862], ["C", "2i", 0.4005, 0.831, 0.6004], ["C", "2i", 0.4159, 0.3232, 0.5964], ["H", "2i", 0.07, 0.119, 0.8184], ["H", "2i", 0.1388, 0.4256, 0.1808], ["H", "2i", 0.1051, 0.8857, 0.4751], ["H", "2i", 0.1141, 0.3746, 0.4743], ["H", "2i", 0.2433, 0.7861, 0.8893], ["H", "2i", 0.2687, 0.7447, 0.2989], ["H", "2i", 0.3066, 0.949, 0.1098], ["H", "2i", 0.2816, 0.2345, 0.2974], ["H", "2i", 0.3524, 0.3554, 0.9859], ["O", "2i", 0.1281, 0.013, 0.6961], ["O", "2i", 0.1329, 0.4801, 0.6857], ["O", "2i", 0.4015, 0.8757, 0.8056], ["O", "2i", 0.4375, 0.4085, 0.7995], ["N", "2i", 0.0328, 0.1862, 0.9034], ["N", "2i", 0.1319, 0.7615, 0.9443], ["N", "2i", 0.3222, 0.4092, 0.7008]], "relaxed_in": "r²SCAN+rVV10", "starting_structure": "a measured one from the Crystallography Open Database"}, "values": {"mean_charges_e": {"C": 0.39, "H": 0.23, "O": -0.89, "N": -0.79}, "charges_of_unlike_sites_e": {"C1": 0.42, "C2": 1.07, "C3": 0.43, "C4": 0.0, "C5": 0.02, "C6": 1.74, "C7": 0.01, "C8": -0.01, "C9": -0.03, "C10": 0.22, "H1": 0.58, "H2": 0.14, "H3": 0.11, "H4": 0.11, "H5": 0.56, "H6": 0.1, "H7": 0.22, "H8": 0.08, "H9": 0.14, "O1": -1.26, "O2": -0.5, "O3": -1.28, "O4": -0.51, "N1": -1.37, "N2": -1.36, "N3": 0.36}, "mean_basin_volumes_Å3": {"C": 9.3, "H": 4.7, "O": 16.1, "N": 11.5}}, "ground_state": {"method": "r²SCAN+rVV10", "program": "our DFT code", "energy_above_hull_meV_per_atom": 316, "magnetic_order": "none"}, "notes_on_the_results": {"notes": ["The remaining notes are on the crystal's structure and ground state.", "Its volume ends 8% smaller than in the measured structure from which it began. The calculation leaves out thermal and zero-point expansion."]}, "run_times": {"this_property": ["Our DFT code, r²SCAN+rVV10 single point with Bader charges (52 atoms, 96 k-points): 32 s on 16 vCPUs (AMD EPYC)."]}}